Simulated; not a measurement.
{"material": "amorphous Si₁₅As₆Se₇₉", "nominal_atomic_percent": {"As": 6.0, "Se": 79.0, "Si": 15.0}, "how_its_cells_were_made": "A learned potential (a NEP) cooled 6 melts of about 100 atoms (starting temperature 1200 K) at 0.7 K/ps, under 0.3 GPa, and another, PET-MAD, annealed them. VASP, in r²SCAN+rVV10 without spin, then relaxed each glass's atoms and volume at 0 K. The melts were cooled under a load, which was chosen to bring six trial glasses near their measured densities. So fast a quench leaves more disorder than a real glass has, and the composition may really crystallise or unmix.", "cells": 6, "density": {"method": "The volume that VASP's r²SCAN+rVV10 gave after the learned potential's quench.", "known_error": "It was about 4% under the measured density in 32 chalcogenide glasses and films.", "g_per_cm3": 3.81}, "thermal_conductivity": {"method": "Calculated by the harmonic theory of Allen and Feldman, in r²SCAN+rVV10 without spin, by our plane-wave PAW DFT code. That relaxed each cell's atoms again at its volume, to 0.003 eV/Å, and found its force constants by perturbation theory, at 300 eV and Γ. They were interpolated to 4×4×4 wavevectors, with the long-ranged forces of the Born charges. Those forces are left out in cell 5, and the levels there are smeared by 0.05 eV. A mode's diffusivity sums its couplings to the others by the heat flux, and we gave that sum's delta function a Gaussian's standard deviation of 0.39 to 0.41 meV, which is four spacings of the lower half of the modes. The modes have Bose–Einstein statistics, and the structure is frozen at every temperature. Anharmonicity, the long free paths of sound waves, any electrons' heat and a film's interfaces are left out.", "known_error": "It usually reads low, and it failed its check on changes. For about 35 chalcogenide glasses and films at room temperature, it gave a median of about 0.75 of the measured value, and 0.6 to 1.15 for eight in ten. Most bulk selenides read about 0.7, as did Ge₂Sb₂Te₅, the best-measured film, while one laboratory's films and two Te-rich glasses mostly read high. It followed the changes among bulk Ge–Ga–Se glasses, but among like tellurides it did worse than assuming none. Other temperatures are unchecked, and many such glasses soften or crystallise below 600 K.", "numerical_tests": "In tests on about ten chalcogenide cells, another k-point moved the value at 300 K by up to 4%, and the recommended 500 eV by about 1% at most. Leaving out the Born charges' forces lowered it by 2 to 6%. VASP's force constants, with our own sum, gave 7% more in one cell. Twice the atoms moved GeSe₂'s by −1 ± 3%.", "cautions": ["Some of these results are doubtful; see the notes after them."], "at_300_k_w_per_m_k": 0.125, "its_standard_error_over_the_cells": 0.005, "by_cell_at_300_k_w_per_m_k": {"1": 0.11, "2": 0.123, "3": 0.139, "4": 0.137, "5": 0.115, "6": 0.126}, "thermal_diffusivity_at_300_k_mm2_per_s": 0.101, "by_temperature_w_per_m_k": {"100 K": 0.113, "150 K": 0.119, "200 K": 0.122, "250 K": 0.124, "300 K": 0.125, "400 K": 0.126, "500 K": 0.127, "600 K": 0.127}, "notes_on_the_results": {"cautions": ["In cells 5 and 6, some interpolated modes away from Γ are imaginary, and are left out.", "Cell 5: Its response to a field was very uneven, or off by over 10% by the program's estimate, so it was run again without the field."]}}, "minimum_thermal_conductivity": {"method": "Cahill and Pohl's formula, for comparison, with the speeds of sound from Voigt's averages of VASP's r²SCAN+rVV10 elastic constants. For those a learned potential proposed how the ions follow a strain.", "known_error": "It reads high. For about 35 chalcogenides, the value at 300 K was a median 1.3 times the measured one, and 1.1 to 2.1 for eight in ten. Such cells' Young's moduli average about 14% under the measured ones, so the speeds are probably a little low.", "longitudinal_and_transverse_speeds_km_per_s": [2.07, 1.11], "at_300_k_w_per_m_k": 0.24, "at_high_temperature_w_per_m_k": 0.24}, "thermodynamics": {"method": "Our harmonic sums over the same r²SCAN+rVV10 modes of our DFT code, at constant volume.", "known_error": "They weren't checked against measurements. They leave out anharmonicity, expansion, the glass transition and the configurational entropy.", "heat_capacity_j_per_g_k": {"100 K": 0.227, "150 K": 0.272, "200 K": 0.299, "250 K": 0.314, "300 K": 0.324, "400 K": 0.335, "500 K": 0.34, "600 K": 0.343}, "vibrational_entropy_at_300_k_j_per_k_and_mole_of_atoms": 40.0, "zero_point_energy_mev_per_atom": 31.5}, "vibrations": {"method": "Our sums over the same harmonic r²SCAN+rVV10 modes and Allen–Feldman diffusivities of our DFT code, with the cells pooled. A participation ratio is 1 where all atoms share a mode's energy equally.", "known_error": "They weren't checked against measurements. In four cells of various glasses, VASP's wavenumbers agreed within about 5 cm⁻¹ (root mean square). So small a cell describes the lowest band poorly, and overstates a localised mode's participation ratio.", "columns": ["per cent of the modes", "their mean diffusivity in mm²/s", "per cent of the conductivity at 300 K", "their mean participation ratio at Γ", "per cent of the infrared intensity at Γ, by the Born charges of cells 1, 2, 3, 4 and 6"], "by_wavenumber_per_cm": {"0 to 50": [18.2, 0.265, 51.3, 0.43, 0.5], "50 to 100": [22.7, 0.133, 31.9, 0.39, 1.8], "100 to 150": [17.0, 0.06, 10.6, 0.29, 2.4], "150 to 200": [3.2, 0.011, 0.3, 0.1, 0.9], "200 to 250": [14.9, 0.016, 2.3, 0.11, 13.7], "250 to 300": [9.0, 0.008, 0.7, 0.07, 3.2], "300 to 350": [1.4, 0.003, 0.0, 0.04, 1.2], "350 to 400": [3.3, 0.034, 0.9, 0.05, 36.9], "400 to 450": [5.9, 0.031, 1.4, 0.06, 27.0], "450 to 500": [4.3, 0.02, 0.6, 0.06, 12.4], "500 to 550": [0.1, 0.0, 0.0, 0.03, 0.0]}}, "dielectric_response": {"method": "Perturbation theory in r²SCAN+rVV10 by our DFT code, on one shifted k-point, with the ions' part from the harmonic modes at Γ. One soft mode can dominate that part in a cell, so these are medians over cells 1, 2, 3, 4 and 6.", "known_error": "These weren't checked against measurements, and defect levels in a quenched cell's gap can inflate them. In 99 chalcogenide cells the electronic constant was a median 6% above that of a method in VASP, and the static one 9%. In cell 3, the program warned that the k-points may be too few for this response.", "electronic_dielectric_constant": 6.02, "static_dielectric_constant": 7.5, "mean_born_charges_e": {"As": 1.66, "Se": -0.55, "Si": 2.27}}, "run_times": ["r²SCAN+rVV10 relaxation, perturbation theory with a field and Allen–Feldman sums in our DFT code, 6 runs (100 atoms): 995 to 1,530 s each on 16 vCPUs (AMD EPYC).", "r²SCAN+rVV10 relaxation, perturbation theory and Allen–Feldman sums in our DFT code (100 atoms): 927 s on 16 vCPUs (AMD EPYC)."]}